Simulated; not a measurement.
{"formula": "Sr3As2", "space_group": "Pnma", "property": "Seebeck coefficient against doping and temperature", "of": {"carriers": "holes"}, "method": {"name": "Boltzmann equation at a constant relaxation time, on HSE06's bands with spin–orbit coupling, as our own script fitted them to its levels and r²SCAN's", "program": "The DFT code and BoltzTraP2 26.3.1", "known_error": "In our only tests with gaps over 1 eV in r²SCAN, on three oxides and TiCoSb, whose gaps reach 2.2 eV, it fell short of all 14 measured coefficients, typically by a third."}, "notes": ["BoltzTraP2 interpolated the bands from 59 k-points that symmetry leaves distinct, and misses further points near the edges by about 5 meV.", "Each mass is that of one parabolic band with as many holes and the same conductivity or Seebeck coefficient.", "The values without an axis are for grains of all orientations side by side.", "While one sign of carrier conducts, the coefficient depends on how the relaxation time changes with energy, and not on its length. The second set of values has scattering in proportion to the density of states, which in doped crystals missed measurements by more, nearly always falling short, and sometimes had the wrong sign.", "Doping only moves the Fermi level in the static crystal's bands, which is crude at 10²¹ per cm³. Phonon drag and polarons are left out, and whether the crystal can be so doped or so heated isn't calculated.", "The remaining notes are on the crystal's structure and ground state.", "The gap in r²SCAN+rVV10 is typically 20 to 30% too narrow, by our tests."], "caution": "Some of these results are doubtful; see the notes after them.", "structure": {"cell": {"a": 8.126, "b": 4.536, "c": 17.212}, "sites": [["Sr", "4c", 0.0178, 0.25, 0.106], ["Sr", "4c", 0.1425, 0.25, 0.7172], ["Sr", "4c", 0.369, 0.25, 0.9363], ["As", "4c", 0.1537, 0.25, 0.3007], ["As", "4c", 0.2681, 0.25, 0.5448]], "relaxed_in": "r²SCAN+rVV10", "starting_structure": "a guess, made by putting other elements into another crystal's structure, and relaxing or resizing it with learned potentials"}, "values": {"net_doping_per_cm3": [1e+18, 1e+19, 1e+20, 1e+21], "seebeck_coefficient_microvolt_per_K": {"300 K": [486, 293, 136, 51], "600 K": [616, 420, 235, 94], "900 K": [689, 492, 300, 132]}, "seebeck_coefficient_with_scattering_by_density_of_states_microvolt_per_K": {"300 K": [404, 212, 56, 0], "600 K": [516, 320, 136, 14], "900 K": [574, 392, 200, 43]}, "seebeck_coefficient_by_axis_microvolt_per_K": {"a": {"300 K": [501, 308, 145, 33], "600 K": [614, 417, 228, 64], "900 K": [670, 473, 278, 98]}, "b": {"300 K": [489, 298, 149, 63], "600 K": [636, 440, 257, 111], "900 K": [711, 514, 321, 149]}, "c": {"300 K": [458, 263, 87, 22], "600 K": [554, 357, 169, 58], "900 K": [630, 435, 244, 108]}}, "conductivity_over_relaxation_time_1e18_per_ohm_m_s": {"300 K": [0.026, 0.26, 2.2, 13], "600 K": [0.018, 0.18, 1.7, 11], "900 K": [0.013, 0.13, 1.2, 9.1]}, "conductivity_over_relaxation_time_by_axis_1e18_per_ohm_m_s": {"a": {"300 K": [0.023, 0.23, 2.1, 12], "600 K": [0.017, 0.17, 1.6, 9.5], "900 K": [0.012, 0.12, 1.1, 7.2]}, "b": {"300 K": [0.038, 0.37, 3.1, 25], "600 K": [0.029, 0.29, 2.7, 21], "900 K": [0.023, 0.23, 2.2, 18]}, "c": {"300 K": [0.018, 0.18, 1.2, 2.3], "600 K": [0.0087, 0.085, 0.68, 2.3], "900 K": [0.0046, 0.046, 0.41, 2.0]}}, "undoped_seebeck_coefficient_microvolt_per_K": {"900 K": -492}, "undoped_seebeck_coefficient_with_scattering_by_density_of_states_microvolt_per_K": {"900 K": -772}, "undoped_seebeck_coefficient_by_axis_microvolt_per_K": {"a": {"900 K": -534}, "b": {"900 K": -418}, "c": {"900 K": -610}}, "undoped_conductivity_over_relaxation_time_1e18_per_ohm_m_s": {"900 K": 0.00082}, "undoped_conductivity_over_relaxation_time_by_axis_1e18_per_ohm_m_s": {"a": {"900 K": 0.00078}, "b": {"900 K": 0.0012}, "c": {"900 K": 0.00048}}, "undoped_carriers_of_each_sign_per_cm3": {"900 K": 1.4e+16}, "fermi_level_below_the_valence_band_top_eV": {"300 K": [-0.08, -0.02, 0.06, 0.22], "600 K": [-0.24, -0.12, 0.01, 0.19], "900 K": [-0.43, -0.25, -0.07, 0.15]}, "conductivity_mass_in_electron_masses": {"300 K": [1.1, 1.1, 1.3, 2.2], "600 K": [1.5, 1.6, 1.7, 2.5], "900 K": [2.2, 2.2, 2.3, 3.1]}, "seebeck_mass_in_electron_masses": {"300 K": [0.94, 0.96, 1.1, 1.7], "600 K": [1.3, 1.3, 1.4, 1.7], "900 K": [1.5, 1.5, 1.6, 1.7]}, "highest_power_factor_over_relaxation_time_1e10_W_per_m_K2_s": {"300 K": 4.6, "600 K": 12, "900 K": 17}, "doping_at_that_power_factor_per_cm3": {"300 K": 4e+20, "600 K": 4e+20, "900 K": 6e+20}, "seebeck_coefficient_at_that_power_factor_microvolt_per_K": {"300 K": 86, "600 K": 145, "900 K": 168}, "with_a_coefficient_of_at_least_100_microvolt_per_K": {"highest_power_factor_over_relaxation_time_1e10_W_per_m_K2_s": {"300 K": 4.4}, "doping_at_that_power_factor_per_cm3": {"300 K": 2e+20}, "seebeck_coefficient_at_that_power_factor_microvolt_per_K": {"300 K": 101}}, "gap_of_these_bands_eV": 1.38}, "ground_state": {"method": "r²SCAN+rVV10", "program": "dft", "energy_above_hull_meV_per_atom": 0, "magnetic_order": "none"}, "notes_on_the_results": {"notes": ["The bands are r²SCAN's, corrected by a fit to HSE06's own levels at 47 k-points. Near the edges the fit misses a point that is left out of it by about 13 meV, on average.", "The bands have a gap of 1.38 eV, against a gap of 1.20 eV in r²SCAN with spin–orbit coupling.", "Within 0.3 eV of their top, the valence bands have maxima at Γ (one valley), at Γ (one valley, 0.11 eV lower) and at Γ (one valley, 0.23 eV lower). Near the conduction band's bottom the fit misses one of HSE06's own levels by 37 meV.", "At 900 K and light doping, the undoped crystal's own electrons and holes shrink the second set's values, which then hang on the gap.", "The undoped values hang on the gap, and the coefficient above all on the assumption that electrons and holes have the same relaxation time. At 900 K they hold only for a perfect crystal, since a real one's defects can outnumber so few carriers. At 300 and 600 K the gap is too wide for the sums to give them.", "The highest power factor is sought among the dopings of 10¹⁷ to 10²¹ per cm³ that give the coefficient the carriers' own sign, and leave the Fermi level within 0.5 eV of the gap. At 300 K its coefficient is under 100 μV/K in size, so the carriers' own conduction of heat would leave a poor thermoelectric."]}, "run_times": {"this_property": ["r²SCAN single point, 2 runs (20 atoms): 15 s (16 k-points) and 33 s (64 k-points) on 4 vCPUs (AMD EPYC).", "r²SCAN single point with band energies (20 atoms, 16 k-points, bands at 45 k-points): 21 s on 16 vCPUs (AMD EPYC).", "r²SCAN single point with band energies (20 atoms, 16 k-points, bands at 4 k-points): 16 s on 4 vCPUs (AMD EPYC).", "r²SCAN+SOC single point with band energies, 7 runs (20 atoms, 16 k-points): from 9 s (bands at 2 k-points) to 54 s (bands at 4 k-points) on 16 vCPUs, summing to 3.7 min.", "Gaussian-process model of a hybrid's correction to the bands, 4 runs: 1 to 2 s each on 4 vCPUs (Intel Xeon), summing to 7 s.", "HSE06+SOC single point with band energies, 7 runs (20 atoms, 8 k-points, bands at 6 k-points, light settings): 2.5 to 10 min each on 32 vCPUs (Intel Xeon), summing to 34 min.", "BoltzTraP2, band interpolation and Boltzmann transport (20 atoms, 24 bands, 59 irreducible k-points): 8 s on 4 vCPUs (Intel Xeon).", "BoltzTraP2, band interpolation and search for valleys (20 atoms, 24 bands, 59 irreducible k-points): 4 s on 4 vCPUs (Intel Xeon).", "Together these used 19 vCPU-hours."]}}